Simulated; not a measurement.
{"formula": "NaFe3O5", "space_group": "Pnnm", "property": "band gap and magnetic moments under pressure", "method": {"name": "r²SCAN+U (U = 2.5 eV on Fe), from cells of slightly less and more volume with the shape and atoms relaxed, at 0 K", "program": "dft", "known_error": "In our tests of r²SCAN on nine mostly stiff crystals without moments, the gap's dE/d ln V was on average 1.0 eV from the measured one and its dE/dP 7 meV per GPa, though a soft crystal's error per GPa can be many times that, and those tests say nothing of a magnet's slopes."}, "notes": ["The remaining notes are on the crystal's structure and ground state.", "In our tests on oxides, the gap in r²SCAN with a U missed measured ones by 0.5 eV on average, and was about as often too wide as too narrow.", "r²SCAN+U can choose the wrong magnetic order, or give one to a crystal that really has none."], "caution": "Some of these results are doubtful; see the notes after them.", "structure": {"cell": {"a": 10.299, "b": 12.552, "c": 3.015}, "sites": [["Na", "4g", 0.0205, 0.2381, 0], ["Fe", "2a", 0, 0, 0], ["Fe", "2d", 0, 0.5, 0.5], ["Fe", "4g", 0.2213, 0.6194, 0], ["Fe", "4g", 0.2612, 0.3628, 0], ["O", "4g", 0.1269, 0.4632, 0], ["O", "4g", 0.1641, 0.0797, 0], ["O", "4g", 0.2748, 0.7739, 0], ["O", "4g", 0.4118, 0.141, 0], ["O", "4g", 0.4328, 0.4029, 0]], "relaxed_in": "r²SCAN+U (U = 2.5 eV on Fe)", "starting_structure": "a calculated one from the Materials Project"}, "values": {"gap_slope_with_pressure_meV_per_GPa": -14.9, "gap_slope_with_log_volume_eV": 1.93, "least_direct_gap_slope_with_log_volume_eV": 0.67, "log_moment_slope_with_log_volume": 0.08, "hydrostatic_bulk_modulus_GPa": 129}, "ground_state": {"method": "r²SCAN+U", "program": "dft", "energy_above_hull_meV_per_atom": 17, "band_gap_eV": 1.32, "magnetic_order": "antiferromagnetic"}, "notes_on_the_results": {"notes": ["With 2% less and more volume (steps of 0.02 in ln V), and the shape and atoms relaxed, in the same magnetic order, the pressure changes by +2.65 and −2.50 GPa, which is a bulk modulus of 129 GPa. Each 1% of volume changes a by 0.17%, b by 0.55% and c by 0.28%.", "The r²SCAN+U gap changes by −38 meV when squeezed and by +40 meV when stretched, so dE/d ln V is 1.93 eV and dE/dP is −14.9 meV per GPa.", "The least direct gap changes by −11 meV when squeezed and by +16 meV when stretched, so its dE/d ln V is 0.67 eV and its dE/dP is −5.2 meV per GPa.", "The integral of the spin density's size, which is 1.49 μB per atom, changes by −0.17% when squeezed and by +0.16% when stretched, so d ln m/d ln V is 0.08.", "A slope of under 1 eV in the volume is within the method's error, so even its sign is unsure.", "The remaining notes are on the crystal's structure and ground state.", "The crystal's relaxation moved far from the starting structure."]}, "run_times": {"this_property": ["r²SCAN+U relaxation in a fixed cell, 8 runs (36 atoms, 108 k-points, spin-polarised): from 41 s (3 steps) to 2.4 min (4 steps) on 16 vCPUs, summing to 12 min.", "r²SCAN+U single point with band energies, 3 runs (36 atoms, 108 k-points, bands at 43 k-points, spin-polarised): 43 to 62 s each on 16 vCPUs (Intel Xeon), summing to 2.6 min.", "Together these used 3.9 vCPU-hours."]}}